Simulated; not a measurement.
{"formula": "AgIn5Se8", "space_group": "C2", "property": "electric field gradients and quadrupole couplings", "method": {"name": "r²SCAN+rVV10", "program": "dft", "known_error": "In our tests on 74 crystals, 83 quadrupole couplings of various elements lay typically 10% from the measured ones, and within 25% four times in five, though small ones can be far off."}, "notes": ["The gradients are for atoms at rest. Vzz is the tensor's principal value of largest size. A coupling is the size of eQVzz/h, for the isotope's tabulated quadrupole moment Q (Stone, IAEA, INDC(NDS)-0833, 2021). A site's number counts its element's sites in the structure's order.", "Spin–orbit coupling is left out, which can move the gradients at and beside In. In our tests it moved some heavy elements' by next to nothing, and Bi's in Bi₂Se₃ by over half.", "The remaining notes are on the crystal's structure and ground state.", "r²SCAN+rVV10 puts Cu's and Ag's filled d levels too high, so such a compound's gap is typically 0.6 to 1.1 eV too narrow, and can close."], "caution": "Some of these results are doubtful; see the notes after them.", "values": {"sites": {"Ag": {"Vzz_1e21_V_per_m2": 1.6, "asymmetry": 0.21}, "In1": {"Vzz_1e21_V_per_m2": 7.81, "asymmetry": 0.89, "Vzz_axis": "at 89° to its shortest bond (to Se)", "isotope": "115In", "quadrupole_coupling_size_MHz": 146, "highest_NQR_line_MHz": 22.7}, "In2": {"Vzz_1e21_V_per_m2": 7.82, "asymmetry": 0.7, "Vzz_axis": "at 89° to its shortest bond (to Se)", "isotope": "115In", "quadrupole_coupling_size_MHz": 146, "highest_NQR_line_MHz": 23.4}, "In3": {"Vzz_1e21_V_per_m2": -1.06, "asymmetry": 0.18, "Vzz_axis": "at 36° to its shortest bond (to Se)", "isotope": "115In", "quadrupole_coupling_size_MHz": 19.9, "highest_NQR_line_MHz": 3.3}, "In4": {"Vzz_1e21_V_per_m2": -7.57, "asymmetry": 0.97, "Vzz_axis": "at 34° to its shortest bond (to Se)", "isotope": "115In", "quadrupole_coupling_size_MHz": 141, "highest_NQR_line_MHz": 21.7}, "Se1": {"Vzz_1e21_V_per_m2": -15.3, "asymmetry": 0.2}, "Se2": {"Vzz_1e21_V_per_m2": -20.9, "asymmetry": 0.46}, "Se3": {"Vzz_1e21_V_per_m2": -15.4, "asymmetry": 0.3}, "Se4": {"Vzz_1e21_V_per_m2": -23.4, "asymmetry": 0.37}}}, "structure": {"cell": {"a": 8.262, "b": 11.597, "c": 8.277, "beta": 90.41}, "sites": [["Ag", "2a", 0, 0, 0], ["In", "2a", 0, 0.4817, 0], ["In", "2b", 0, 0.0072, 0.5], ["In", "2b", 0, 0.4913, 0.5], ["In", "4c", 0.2372, 0.2434, 0.2421], ["Se", "4c", 0.0151, 0.6276, 0.2482], ["Se", "4c", 0.0326, 0.1357, 0.7487], ["Se", "4c", 0.2439, 0.8601, 0.4807], ["Se", "4c", 0.246, 0.8565, 0.0235]], "relaxed_in": "r²SCAN+rVV10", "starting_structure": "a calculated one from the Materials Project"}, "ground_state": {"method": "r²SCAN+rVV10", "program": "dft", "energy_above_hull_meV_per_atom": 1, "magnetic_order": "none"}, "notes_on_the_results": {"notes": ["By Löwdin's projections, In1's p orbital along the axis of Vzz holds 0.49 electrons, and the two across it 0.54 each on average; In2's p orbital along the axis of Vzz holds 0.50 electrons, and the two across it 0.54 each on average; In4's p orbital along the axis of Vzz holds 0.55 electrons, and the two across it 0.52 each on average. These counts move charge from anions to cations, so they compare only between sites with like neighbours, and to about 0.03 electron. In our tests an imbalance of under 0.2 electron followed the gradient poorly.", "Where the asymmetry is near 1, Vzz's sign and axis say little."]}, "run_times": {"this_property": ["r²SCAN+rVV10 single point with electric field gradients (14 atoms, 128 k-points): 26 s on 16 vCPUs (AMD EPYC).", "r²SCAN+rVV10 single point (14 atoms, 128 k-points): 35 s on 16 vCPUs (AMD EPYC).", "Together these used 16 vCPU-minutes."]}}